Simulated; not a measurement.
{"property": "XPS core-level shifts at a defect", "host": "monoclinic ZrO₂", "formula": "ZrO2", "space_group": "P2_1/c", "defect": "Hf on a site of Zr next to Si on a site of Zr", "symbol": "Hf_Zr–Si_Zr(0)", "charge": 0, "series": ["Core-level shifts of Si in monoclinic ZrO₂", "Core-level shifts of Hf in monoclinic ZrO₂", "Core-level shifts of the host's atoms around a guest on a site of Zr next to Si on a site of Zr in monoclinic ZrO₂"], "method": "Every value is calculated by DFT, and not measured, in the plane-wave PAW program VASP 6.6.1. The cell has 144 sites, on a lattice from r²SCAN in our DFT code, with one mean-value k-point, a cutoff of 410 eV and the PAW files Hf_sv_GW, O, Si_GW and Zr_sv. The start is the lowest state of this charge in an earlier search of many sites, shapes and spins, in r²SCAN and HSE06. Its relaxation is in the meta-GGA r²SCAN, as a closed shell. That state's bonds, charges and core levels are used to choose at most three atoms, within 5.5 Å of the defect. On that structure, r²SCAN, the screened hybrid HSE06 and the GGA PBEsol give each one's binding energy as the difference of two total energies (ΔSCF), without and with a whole core hole. Its electron leaves the cell, the valence electrons relax, and the atoms and the other core electrons are held. The hole has no spin, and there is no spin–orbit coupling. Such an energy holds a constant of the PAW file, so only its shift is given, from a reference in the same supercell. Our own code aligns each cell with the perfect one by its far atoms' core levels, and takes out the potential of a charged defect's images, as Kumagai and Oba's point charges (Phys. Rev. B 89, 195205) in the crystal's calculated static permittivity. Bader charges are from critic2, with the smooth valence density summed in the whole density's basins, so they can differ from all-electron ones. The warm-ups start from neutral atoms' density, which in a charged cell draws a harmless warning from VASP's mixer (BRMIX).", "definitions": "A positive shift is to a higher binding energy. It's that between two peaks of one sample, with one Fermi level, in the limit of few defects. A defect that moves the Fermi level also moves all the peaks together, which isn't counted. A charged defect's own potential is counted, with no screening by free carriers or by a nearby defect of the other sign. The initial-state part is from the Kohn–Sham core level in the ground state, and the screening part is the rest, which is negative where the electrons screen the hole better than at the reference. The final state is the one that an SCF with a closed shell reached, and there are no satellites, widths or intensities. Few atoms lie beside a dilute defect, so a shift doesn't show that its peak could be seen. A small v is a vacancy.", "lab_check": "This method missed its lab check, whose mark was a mean miss of 25%. On 36 shifts of a host's atom with one or two known bonds changed, r²SCAN's mean miss was 0.63 eV, or 56% of the measured shifts' mean size (59% in HSE06 and 52% in PBEsol). Of the 34 that were measured at 0.3 eV or more, it gave 33 the right sign and 1 almost no shift, but it gave the smaller shift of Si–H in silicon the wrong sign. All are lines of O, C, Si, Ge or As, so no metal's line was checked, and none was measured at a lone defect in a bulk crystal. They are of the same bond at a surface, at an interface or in a film, where its strain, screening and charge differ. Our shift was too large in 13 of the 14 where our defect was charged (mostly O–H), and too small in 15 of the 22 where it was neutral. On 6 shifts between two forms of a guest, mostly in heavily doped or implanted samples, r²SCAN's mean miss was 2.55 eV (89%), with every sign right. Most of that miss is from two shifts in SiO₂ between forms of opposite charge, which it made about 2.5 times too large.", "known_error": "In our tests in r²SCAN, a cell about twice as large moved 35 shifts at 16 charged defects by a mean 0.02 eV (1.5% of their mean size) and at most 0.08, and 12 shifts at 6 neutral ones by a mean 0.04 eV (6%) and at most 0.15, at a deep defect in silicon. A cutoff of 600 eV with harder PAW files for the light elements moved 20 shifts by a mean 0.01 eV (0.7%). Like atoms' core levels in the perfect cells differ by up to 0.04 eV, and mostly by under 0.01, so a shift of under 0.1 eV means little. Searching 61 defects again, with three times the random moves, found a lower state at 7 of their 183 stable charges (4%).", "notes": ["In our tests on a few gas molecules, the frozen core of this PAW file for Si made Si 2p shifts about 10% larger than all-electron ΔSCF's in PySCF with bonds to F or Cl, and about 20% with bonds to O.", "In our tests on a few gas molecules, this PAW file for Hf, with its frozen core, made Hf 4f shifts from the HfO₂ molecule's line about 0.3 eV (19%) larger than all-electron ΔSCF's in PySCF."], "lines": [{"line": "Si 2p", "atom": "Si1", "which": "the defect's own Si", "neighbours_in_r²SCAN": "4 O at 1.64 to 1.71 Å", "Bader_charge_in_r²SCAN_e": 3.15, "against": "the line of Si_Zr(0) in the same crystal", "shift_eV": {"r²SCAN": 0.03, "HSE06": 0.03, "PBEsol": 0.03}, "agreement_between_methods": "The three methods agree that it's within 0.1 eV of zero. They span 0.00 eV.", "parts_in_r²SCAN_eV": {"initial_state": 0.03, "screening": 0.0}, "alignment_and_images_included_in_r²SCAN_eV": -0.01, "reference_sites_in_r²SCAN": [{"neighbours": "4 O at 1.64 to 1.71 Å", "Bader_charge_e": 3.15}]}, {"line": "Hf 4f", "atom": "Hf2", "which": "the defect's own Hf", "neighbours_in_r²SCAN": "7 O at 2.04 to 2.27 Å", "Bader_charge_in_r²SCAN_e": 2.65, "against": "the line of Hf_Zr(0) in the same crystal", "shift_eV": {"r²SCAN": -0.07, "HSE06": -0.07, "PBEsol": -0.06}, "agreement_between_methods": "The three methods agree that it's within 0.1 eV of zero. They span 0.01 eV.", "parts_in_r²SCAN_eV": {"initial_state": -0.08, "screening": 0.01}, "alignment_and_images_included_in_r²SCAN_eV": -0.07, "reference_sites_in_r²SCAN": [{"neighbours": "7 O at 2.04 to 2.25 Å", "Bader_charge_e": 2.65}]}, {"line": "O 1s", "atom": "O3", "which": "the O whose bonds the defect changes most, or one of several such, which is on or near a site of its own, 1.6 Å from the nearest part of the defect", "neighbours_in_r²SCAN": "1 Si at 1.64 Å, 1 Zr at 2.19 Å and 1 Hf at 2.21 Å", "Bader_charge_in_r²SCAN_e": -1.5, "against": "the line of O on the same kind of site in the perfect crystal", "shift_eV": {"r²SCAN": 1.11, "HSE06": 1.12, "PBEsol": 1.03}, "shift_from_the_mean_line_of_all_its_sites_eV": {"r²SCAN": 0.89, "HSE06": 0.87, "PBEsol": 0.8}, "agreement_between_methods": "The three methods agree on the sign. They span 0.09 eV, or 8% of their mean size.", "parts_in_r²SCAN_eV": {"initial_state": 0.52, "screening": 0.59}, "alignment_and_images_included_in_r²SCAN_eV": -0.08, "reference_sites_in_r²SCAN": [{"share": 0.5, "neighbours": "4 Zr at 2.15 to 2.27 Å", "Bader_charge_e": -1.36, "shift_from_the_mean_eV": 0.22}, {"is_this_atom's": true, "share": 0.5, "neighbours": "3 Zr at 2.05 to 2.16 Å", "Bader_charge_e": -1.3, "shift_from_the_mean_eV": -0.22}]}], "structure_in_r²SCAN": {"shape": "One Si lies 0.74 Å from a 7-fold site of Zr, with 4 O at 1.64 to 1.71 Å. One Hf lies on a 7-fold site of Zr, with 7 O at 2.04 to 2.27 Å. Those two atoms are 3.53 Å apart.", "largest_force_eV_per_Å": 0.03, "triplet_above_the_closed_shell_at_this_structure_and_k_point_eV": 4.27, "nearest_and_most_shifted_atoms": {"columns": "atom, x, y and z (Å from the defect's middle), Bader charge (e), and initial-state shift (eV; Hf 4f, O 1s, Si 2p and Zr 3d) from its own site in the perfect crystal, or for one of the defect's own atoms from its reference", "rows": ["Si1 -0.042 -0.874 -1.530 +3.15 +0.03", "Hf2 0.043 0.874 1.530 +2.65 -0.08", "O3 -0.667 0.185 -0.446 -1.50 +0.52", "O4 -1.047 -2.200 -1.467 -1.49 +0.44", "O5 -0.557 -0.394 -3.042 -1.47 +0.57", "O6 1.548 -0.356 -1.899 -1.51 +0.43", "O7 -1.199 -0.579 2.236 -1.30 -0.07", "O8 1.682 -0.073 0.730 -1.30 -0.65", "O9 -1.685 1.991 1.152 -1.31 -0.02", "O10 0.666 2.367 2.902 -1.35 +0.01", "O11 1.106 -0.160 3.205 -1.34 -0.12", "O12 1.075 2.470 0.289 -1.35 -0.01", "O13 1.621 -2.972 -2.422 -1.30 -0.44", "Zr14 -2.123 -1.730 -3.416 +2.64 +0.03", "O15 1.162 -2.810 0.376 -1.30 -0.62", "Zr16 0.848 0.967 -3.808 +2.66 +0.14", "Zr17 -2.409 -3.853 -0.690 +2.67 +0.41"]}, "references": {"Hf_Zr(0)": "One Hf lies on a 7-fold site of Zr, with 7 O at 2.04 to 2.25 Å.", "Si_Zr(0)": "One Si lies 0.75 Å from a 7-fold site of Zr, with 4 O at 1.64 to 1.71 Å."}, "primitive_cell_Å": ["5.1534 0.0000 -0.0098", "0.0000 5.2249 0.0000", "-0.8617 0.0000 5.2606"], "supercell_matrix": [[-1, -2, -1], [1, -2, 1], [-2, 1, 1]], "nearest_image_Å": 12.5}, "run_times": ["r²SCAN relaxation in VASP, with core levels and a triplet's single point, 3 runs (144 atoms): 529 to 1,344 s each on 16 vCPUs (AMD EPYC, Intel Xeon).", "r²SCAN relaxation of the perfect cell in VASP, with core levels and Bader charges (144 atoms): 405 s on 16 vCPUs (AMD EPYC).", "r²SCAN single point in VASP, and its Bader charges in critic2, 4 runs (144 atoms): 200 to 367 s each on 16 vCPUs (AMD EPYC, Intel Xeon).", "r²SCAN single points without a core hole and with each, in VASP, from a semilocal warm-up, 4 runs (144 atoms): 296 to 703 s each on 16 vCPUs (AMD EPYC, Intel Xeon).", "HSE06 single point without a core hole, in VASP, from a semilocal warm-up, 4 runs (144 atoms): 1,082 to 1,439 s each on 16 vCPUs (AMD EPYC, Intel Xeon).", "HSE06 single point with a core hole, in VASP, from a semilocal warm-up, 7 runs (144 atoms): 1,108 to 1,467 s each on 16 vCPUs (AMD EPYC, Intel Xeon).", "PBEsol single points without a core hole and with each, in VASP, from a semilocal warm-up, 4 runs (144 atoms): 230 to 739 s each on 16 vCPUs (AMD EPYC, Intel Xeon).", "PBEsol single point without a core hole, in VASP, from a semilocal warm-up (144 atoms): 140 s on 16 vCPUs (AMD EPYC)."]}